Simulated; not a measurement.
{"formula": "LaCo4Ga6", "space_group": "P-6m2", "property": "magnetic ground state among collinear orders", "method": {"name": "r²SCAN", "program": "dft", "known_error": "On metals of V to Ni other than oxides and halides in our tests, it told rightly whether a magnet has a net moment or is an antiferromagnet in 82 of 96, made strong magnets' net moments 14% too large on average, and gave moments to 13 of 22 that have no magnetic order. Its competing phases and elements may have used any of our builds. Put on one zero, their energies agreed within 0.13 meV per atom in nine of ten, but about one magnetic run in fifty ended in another state."}, "notes": ["The moments are spins alone, and a site's is that within a sphere whose radius is about 0.4 of its atom's shortest bond.", "A label such as Co1 counts that element's sites, in the structure's order.", "r²SCAN puts the magnetic metals Cr, Fe and Co too low in energy beside many of their compounds, so one that has been made can seem unstable, most of all where that element is among its competing phases.", "Plain r²SCAN's moments in the antiferromagnetic metals that we tested were about right where the measured ones are large, but 1 to 2 μB too high where those are about 2 μB or less. Plain r²SCAN also gives moments, small or large, to many metals that have no magnetic order."], "caution": "Some of these results are doubtful; see the notes after them.", "structure": {"cell": {"a": 6.929, "c": 4.038}, "sites": [["La", "1a", 0, 0, 0], ["Co", "1c", "1/3", "2/3", 0], ["Co", "3k", 0.7809, 0.2191, 0.5], ["Ga", "3j", 0.5309, 0.4691, 0], ["Ga", "3k", 0.2018, 0.7982, 0.5]], "relaxed_in": "r²SCAN", "starting_structure": "a calculated one from the Alexandria database"}, "values": {"magnetic_order": "antiferromagnetic", "kind_of_order_is_decided_in_this_method": true, "net_moment_μB_per_formula_unit": 0.0, "site_moments_μB": {"Co1": [0.11, -0.11], "Co2": [1.44, -1.44, 1.26, -1.26]}, "list_of_orders": [{"order": "spins opposed in none of the Co2–Co2 pairs at 2.40 Å, half of the Co1–Co2 pairs at 4.05 Å, all of the Co2–Co2 pairs at 4.06 Å and 2/3 at 4.50 Å", "energy_meV_per_magnetic_atom": -7.4}, {"order": "spins opposed in none of the Co2–Co2 pairs at 2.40 Å, 2/3 of the Co1–Co2 pairs at 4.05 Å, none of the Co2–Co2 pairs at 4.06 Å and 2/3 at 4.50 Å", "energy_meV_per_magnetic_atom": -3.1}, {"order": "spins opposed in none of the Co2–Co2 pairs at 2.40 Å, all of the Co1–Co2 pairs at 4.05 Å, none of the Co2–Co2 pairs at 4.06 Å and none at 4.50 Å", "energy_meV_per_magnetic_atom": 0}]}, "ground_state": {"method": "r²SCAN", "program": "dft", "energy_above_hull_meV_per_atom": 146}, "notes_on_the_results": {"notes": ["By their coarse meshes of k-points, the list's energies can be several meV off.", "Spins are parallel out to 2.37 Å, and opposed in all of the Co2–Co2 pairs at 4.04 Å and in 2/3 at 4.55 Å. The spins form (101) layers 1.1 to 2.2 Å apart, two up and two down.", "This is the lowest state found from ten collinear starts. The list's distances and energies, per magnetic atom, are from rougher runs with fewer k-points, on the structure relaxed from parallel spins. The order that ends lowest has none of Co2–Co2 at 2.40 Å, all at 4.06 Å and 2/3 at 4.50 Å opposed. With the two compared states relaxed and with the full k-points, this state lies 19.6 meV per magnetic atom below the state that parallel spins led to. Some spins of a parallel start turned over by themselves, so there is no relaxed parallel state to compare with. The list leaves out further states, from +10.7 up. The atoms that count as magnetic here are 3/4 of the Co.", "In its magnetic order, a distortion strains the crystal by up to 0.5% and shifts atoms by up to 0.05 Å, which is averaged out in the structure that is given."]}}